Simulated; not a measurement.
{"formula": "Ta2Ni3Ga", "space_group": "P6_3/mmc", "property": "orbital make-up of the electronic states", "method": {"name": "r²SCAN, with Löwdin's projections of the states", "program": "our DFT code", "known_error": "In our tests on 61 crystals, our DFT code and VASP agreed within 0.05 eV on a centre and 1 point on a share nine times in ten, but another choice of orbitals often changes a share by 10 to 60% of itself, and typically moves a centre by 0.1 eV, or by 0.3 for an early metal's d and 0.7 for a metal's p."}, "notes": ["Our DFT code projects the states on free atoms' orbitals, made orthogonal by Löwdin's method, and our own script averages over energy, so counts and shares are approximate.", "A shell's centre is the mean energy of the middle 80% of its filled states, over all its element's atoms, and its marks are the means around their 10% and 90% points. Its count includes its share of the bonds, so a formally empty shell has one too.", "Energies are from the Fermi level, and states are counted down to −12 eV, or −17 for Ta 5d, Ga 4s and Ga 4p. A shell may have gaps between its marks, so its centre is a mean and needn't be a level. Weight in a distant band can pull a mark far out, and the centre too.", "Densities of states are of both spins, and are converged to about 5%, except beside narrow peaks and in dips. Those at the Fermi level are averaged over about 0.1 eV, so beside a steep edge they take in its tail.", "The rest of the states lies in shells that aren't named, such as most elements' outer s, or in no orbital, as between the atoms. Most metals' empty p shells aren't projected on, so their neighbours' counts and shares take in part of that weight.", "These states are calculated without spin–orbit coupling, which would split Ta 5d.", "The remaining notes are on the crystal's structure and ground state.", "The magnetic orders were compared without spin–orbit coupling, which is strong on Ta, and can change which is lowest."], "caution": "The crystal's structure or ground state is in some doubt; see the notes after the results.", "values": {"filled_shells": {"Ta 5d": {"electrons_per_atom": 4.1, "centre_eV": -2.47, "lower_mark_eV": -5.3, "upper_mark_eV": -0.4}, "Ni 3d": {"electrons_per_atom": 8.8, "centre_eV": -2.42, "lower_mark_eV": -4.0, "upper_mark_eV": -0.9}, "Ga 4s": {"electrons_per_atom": 1.2, "centre_eV": -7.86, "lower_mark_eV": -9.6, "upper_mark_eV": -3.1}, "Ga 4p": {"electrons_per_atom": 2.7, "centre_eV": -3.89, "lower_mark_eV": -6.6, "upper_mark_eV": -0.9}}, "states_at_the_fermi_level_per_eV_per_atom": 0.97, "mean_states_per_eV_per_atom_in_ranges_from_the_fermi_level": {"−1.5 to 0 eV": 1.07, "−0.3 to 0 eV": 0.86, "0 to 0.3 eV": 0.7, "0 to 1.5 eV": 0.64}, "shares_at_the_fermi_level_percent": {"Ta 5d": 44, "Ni 3d": 42, "Ga 4p": 7, "Ga 4s": 1, "the rest": 7}, "states_at_the_fermi_level_per_eV_per_atom_of_its_element": {"Ta 5d": 1.28, "Ni 3d": 0.81, "Ga 4s": 0.032, "Ga 4p": 0.39}}, "structure": {"cell": {"a": 4.866, "c": 7.732}, "sites": [["Ta", "4f", "1/3", "2/3", 0.0634], ["Ni", "6h", 0.829, 0.658, 0.25], ["Ga", "2a", 0, 0, 0]], "relaxed_in": "r²SCAN", "starting_structure": "a calculated one from the Materials Project"}, "ground_state": {"method": "r²SCAN", "program": "our DFT code", "energy_above_hull_meV_per_atom": 32, "magnetic_order": "ferromagnetic"}, "notes_on_the_results": {"notes": ["Within 1.5 eV of the Fermi level the density of states, per eV and atom and averaged over about 0.1 eV, is highest (1.66) at −1.15 eV. Within 1.5 eV of the Fermi level it is lowest (0.24) at +1.35 eV.", "The remaining notes are on the crystal's structure and ground state.", "DFT often gives a metal weak moments that the real one lacks, so this one's may not be real."]}, "run_times": {"this_property": ["Our DFT code, r²SCAN single point with density of states (12 atoms, 405 k-points, 2,304-point k-mesh for the density of states, spin-polarised): 25 s on 16 vCPUs (AMD EPYC)."]}}